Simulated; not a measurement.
{"formula": "Ba6OSe3S2", "space_group": "C2/m", "property": "orbital make-up of the electronic states", "method": {"name": "r²SCAN+rVV10, with Löwdin's projections of the states", "program": "our DFT code", "known_error": "In our tests on 61 crystals, our DFT code and VASP agreed within 0.05 eV on a centre and 1 point on a share nine times in ten, but another choice of orbitals often changes a share by 10 to 60% of itself, and typically moves a centre by 0.1 eV, or by 0.3 for an early metal's d and 0.7 for a metal's p."}, "notes": ["Our DFT code projects the states on free atoms' orbitals, made orthogonal by Löwdin's method, and our own script averages over energy, so counts and shares are approximate.", "A shell's centre is the mean energy of the middle 80% of its filled states, over all its element's atoms, and its marks are the means around their 10% and 90% points. Its count includes its share of the bonds, so a formally empty shell has one too.", "What a shell has below the lowest energy that is counted, as in the 2s bands of N, O and F, is left out, so its count can be short.", "Energies are from the valence-band top, and states are counted down to −12 eV, or −17 for Ba 5p. A shell may have gaps between its marks, so its centre is a mean and needn't be a level. Weight in a distant band can pull a mark far out, and the centre too.", "The shares of the highest filled and the lowest empty state are means over any states that are degenerate with them. Those within 0.3 eV can differ, since a flatter band nearby can outweigh that state.", "The rest of the states lies in shells that aren't named, such as most elements' outer s, or in no orbital, as between the atoms. Most metals' empty p shells aren't projected on, so their neighbours' counts and shares take in part of that weight.", "The empty d shell of Ba is projected on for the shares, and not for the counts.", "The d shell of Ba is wide enough to take in part of the neighbours' states, so its weight in the filled states can be too high.", "These states are calculated without spin–orbit coupling, which would split Ba 5p and Se 4p.", "The remaining notes are on the crystal's structure and ground state.", "The gap in r²SCAN+rVV10 is typically 20 to 30% too narrow, by our tests."], "structure": {"cell": {"a": 19.565, "b": 4.5, "c": 9.032, "beta": 103.54}, "sites": [["Ba", "4i", 0.1526, 0, 0.0807], ["Ba", "4i", 0.1689, 0, 0.5812], ["Ba", "4i", 0.4999, 0, 0.7749], ["O", "2a", 0, 0, 0], ["Se", "2c", 0, 0, 0.5], ["Se", "4i", 0.3305, 0, 0.1628], ["S", "4i", 0.3362, 0, 0.6701]], "relaxed_in": "r²SCAN+rVV10", "starting_structure": "a calculated one from the Alexandria database"}, "values": {"filled_shells": {"Ba 5p": {"electrons_per_atom": 6.0, "centre_eV": -11.83, "lower_mark_eV": -12.5, "upper_mark_eV": -10.8}, "O 2p": {"electrons_per_atom": 5.4, "centre_eV": -0.78, "lower_mark_eV": -1.2, "upper_mark_eV": -0.5}, "Se 4p": {"electrons_per_atom": 5.4, "centre_eV": -0.77, "lower_mark_eV": -1.6, "upper_mark_eV": -0.3}, "S 3p": {"electrons_per_atom": 5.4, "centre_eV": -1.15, "lower_mark_eV": -1.7, "upper_mark_eV": -0.5}}, "shares_within_0.3_eV_of_the_valence_band_top_percent": {"Se 4p": 66, "S 3p": 16, "Ba 5d": 8, "O 2p": 6, "the rest": 3}, "shares_within_0.3_eV_of_the_conduction_band_bottom_percent": {"Ba 5d": 96, "Se 4p": 1, "S 3p": 1, "the rest": 2}, "shares_of_the_highest_filled_state_percent": {"Se 4p": 71, "S 3p": 20, "O 2p": 4, "Ba 5d": 2, "the rest": 3}, "shares_of_the_lowest_empty_state_percent": {"Ba 5d": 98, "the rest": 2}}, "ground_state": {"method": "r²SCAN+rVV10", "program": "our DFT code", "energy_above_hull_meV_per_atom": 81, "magnetic_order": "none"}, "notes_on_the_results": {"notes": ["The highest energy at which Ba 5p holds most of the states is −11.52 eV, and the next band begins 0.55 eV above that."]}, "run_times": {"this_property": ["Our DFT code, r²SCAN+rVV10 single point with density of states, 2 runs (12 atoms, 108 k-points, 1,183-point k-mesh for the density of states): 62 to 73 s each on 16 vCPUs (AMD EPYC).", "Of these, the runs added for the analysis of the shells (methods run: r²SCAN+rVV10) used 19 vCPU-minutes.", "Of these, the runs added for the analysis of the band edges (methods run: r²SCAN+rVV10) used 17 vCPU-minutes.", "A calculation may also rest on runs that weren't added for it."]}}